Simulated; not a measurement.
{"formula": "YPtZn2Ga", "space_group": "Imm2", "property": "relaxed structure and formation energy", "method": {"name": "r²SCAN", "program": "our DFT code", "known_error": "On alloys and other crystals with few anions or none in our tests, it missed measured formation enthalpies by 0.05 eV per atom and volumes by 1.5% on average. Its competing phases and elements may have used any of our builds. Put on one zero, their energies agreed within 0.13 meV per atom in nine of ten, but about one magnetic run in fifty ended in another state."}, "notes": ["A learned potential took the relaxation's first steps, and DFT finished it. No distortion of lower symmetry was looked for, except any that an order of spins or orbitals brings, so the crystal may be unstable against one.", "The values with spin–orbit coupling rest on a further run, with no atom moved. All the others leave it out. In our tests on six compounds, our DFT code and VASP differed by 0.01 eV per atom on average in the coupling's effect on the formation energy.", "The hull is built from a list of measured and predicted phases of these elements, in the same method. Most of those were relaxed by a learned potential and then loosely by DFT, which in a few left the potential's cell as it was.", "In our tests the cohesive energies of 22 transition metals missed by 0.4 eV per atom on average, and a compound carries its elements' errors in proportion.", "The states at the Fermi level are averaged over about 0.1 eV.", "A label such as Zn1 counts that element's sites, in the structure's order.", "The formation energy is relative to hcp Y (ferromagnetic in r²SCAN, unlike the real metal; the moments lower that metal by about 40 meV per Y atom), fcc Pt, hcp Zn and α-Ga.", "Our list of phases has no other structure of this formula, so none was compared."], "values": {"formation_energy_eV_per_atom": -0.69, "energy_above_hull_meV_per_atom": 77, "cohesive_energy_eV_per_atom": 3.81, "band_gap_eV": 0.0, "states_at_fermi_level_per_eV_per_atom": 0.46, "unenhanced_sommerfeld_coefficient_mJ_per_K2_per_mol_of_atoms": 1.09, "density_g_per_cm3": 8.88, "volume_Å3_per_atom": 18.12, "magnetic_order": "none", "formation_energy_with_spin_orbit_eV_per_atom": -0.679, "band_gap_with_spin_orbit_eV": 0.0, "states_at_fermi_level_with_spin_orbit_per_eV_per_atom": 0.47, "dimensions_of_bonding": 3, "is_polar": true, "nearest_neighbours_Å": {"Pt–Zn": 2.49, "Zn–Zn": 2.53, "Pt–Ga": 2.57, "Y–Pt": 3.05}, "neighbours": {"Y": "4 Pt at 3.05 Å, 8 Zn (4 at 3.10, 2 at 3.41 and 2 at 3.57 Å) and 4 Ga (2 at 3.46 and 2 at 3.51 Å)", "Pt": "3 Zn (1 at 2.49 and 2 at 2.60 Å), 2 Ga at 2.57 Å and 4 Y at 3.05 Å", "Zn1": "1 Pt at 2.49 Å, 2 Zn at 2.53 Å, 2 Ga at 2.57 Å and 4 Y at 3.10 Å", "Zn2": "2 Zn at 2.53 Å, 2 Pt at 2.60 Å, 4 Ga at 2.81 Å and 4 Y (2 at 3.41 and 2 at 3.57 Å)", "Ga": "2 Pt at 2.57 Å, 6 Zn (2 at 2.57 and 4 at 2.81 Å) and 4 Y (2 at 3.46 and 2 at 3.51 Å)"}, "shortest_distances_of_other_pairs_Å": {"Y–Y": 3.88, "Pt–Pt": 3.88, "Ga–Ga": 3.88}, "lowest_mixture_of_other_formulas": [{"formula": "Y2Zn17", "space_group": "R-3m", "share_of_atoms": 0.304, "formation_energy_eV_per_atom": -0.283, "structure_is_from": "the Materials Project"}, {"formula": "YPtGa2", "space_group": "Cmcm", "share_of_atoms": 0.256, "formation_energy_eV_per_atom": -1.015, "structure_is_by_analogy": true}, {"formula": "YPt2Zn4", "space_group": "P4_2/mnm", "share_of_atoms": 0.224, "formation_energy_eV_per_atom": -0.72, "structure_is_from": "Alexandria"}, {"formula": "YPtGa", "space_group": "Pnma", "share_of_atoms": 0.216, "formation_energy_eV_per_atom": -1.203, "structure_is_from": "the Materials Project"}], "energy_above_that_mixture_meV_per_atom": 77}, "structure": {"cell": {"a": 3.877, "b": 4.076, "c": 11.465}, "sites": [["Y", "2a", 0, 0, 0], ["Pt", "2a", 0, 0, 0.3968], ["Zn", "2a", 0, 0, 0.6141], ["Zn", "2b", 0, 0.5, 0.2555], ["Ga", "2b", 0, 0.5, 0.7502]], "relaxed_in": "r²SCAN", "before_relaxation": {"source": "a calculated one from the Alexandria database", "space_group": "Imm2", "cell": {"a": 3.8, "b": 4.177, "c": 11.724}, "sites": [["Y", "2a", 0, 0, 0], ["Pt", "2a", 0, 0, 0.3997], ["Zn", "2a", 0, 0, 0.6148], ["Zn", "2b", 0, 0.5, 0.2632], ["Ga", "2b", 0, 0.5, 0.7473]]}}, "notes_on_the_results": {"notes": ["No lower state came from starting with parallel or opposed spins."]}, "run_times": {"relaxation_and_ground_state": ["The learned potential PET-MAD, first guess at the structure, which DFT may not use (5 atoms): 17 s on 4 vCPUs (AMD EPYC).", "Our DFT code, r²SCAN single point, 10 runs: from 6 s (5 atoms, 392 k-points, light settings) to 20 s (5 atoms, 432 k-points, spin-polarised, light settings) on 4 vCPUs (AMD EPYC), summing to 2.0 min.", "Our DFT code, r²SCAN single point, 3 runs (10 atoms, spin-polarised, light settings): from 13 s (216 k-points) to 15 s (240 k-points) on 16 vCPUs (AMD EPYC), summing to 43 s.", "Our DFT code, r²SCAN relaxation (5 atoms, 400 k-points, 11 steps): 29 s on 4 vCPUs (AMD EPYC).", "Our DFT code, r²SCAN relaxation (5 atoms, 972 k-points, 6 steps): 35 s on 16 vCPUs (Intel Xeon).", "Our DFT code, r²SCAN single point with band energies (5 atoms, 480 k-points, bands at 363 k-points): 17 s on 4 vCPUs (AMD EPYC).", "Our DFT code, r²SCAN single point with density of states (5 atoms, 243 k-points, 1,944-point k-mesh for the density of states): 18 s on 4 vCPUs (AMD EPYC).", "Our DFT code, r²SCAN+SOC single point with density of states (5 atoms, 243 k-points, 1,944-point k-mesh for the density of states): 16 s on 16 vCPUs (AMD EPYC).", "Together these used 38 vCPU-minutes."]}}